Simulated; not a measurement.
{"formula": "TiP2", "space_group": "I4/mcm", "property": "Bader charges", "method": {"name": "r²SCAN, with Bader's analysis of the density", "program": "our DFT code", "known_error": "In our tests on over 100 crystals, our DFT code's and VASP's mean charges of an element differed by 0.01 e in the median, and by about 0.3 e at most, in perchlorates, where our DFT code's match a calculation with all the electrons."}, "notes": ["A Bader charge is not an oxidation state: in a salt it's usually smaller, and in an alloy it also counts how the atoms share the space.", "Our own script averages the atoms' charges, and gives any maximum of the density on a bond between two like atoms of a non-metal or metalloid to those atoms.", "Electrons between the atoms, as in an electride, count as an atom's unless the density has a maximum there."], "caution": "The crystal's structure or ground state is in some doubt; see the notes after the results.", "structure": {"cell": {"a": 5.416, "c": 6.174}, "sites": [["Ti", "4a", 0, 0, 0.25], ["P", "8h", 0.1412, 0.6412, 0]], "relaxed_in": "r²SCAN", "starting_structure": "a guess, made by putting other elements into another crystal's structure, and relaxing or resizing it with learned potentials"}, "values": {"mean_charges_e": {"Ti": 1.55, "P": -0.78}, "mean_basin_volumes_Å3": {"Ti": 9.4, "P": 17.9}}, "ground_state": {"method": "r²SCAN", "program": "our DFT code", "energy_above_hull_meV_per_atom": 37, "magnetic_order": "none"}, "notes_on_the_results": {"notes": ["The remaining notes are on the crystal's structure and ground state.", "The crystal lies 37 meV per atom above another structure of this formula, one from the Materials Project in space group Pnma."]}, "run_times": {"this_property": ["Our DFT code, r²SCAN single point with Bader charges (6 atoms, 10×10×10 k-mesh): 13 s on 4 vCPUs (Intel Xeon)."]}}